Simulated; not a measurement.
{"formula": "Cs2Al2As2O7", "space_group": "Imm2", "property": "second-order optical susceptibility", "method": {"name": "r²SCAN perturbation theory to third order, for the electrons at low frequency with the ions held", "program": "The DFT code, with our own scripts for the figures over directions", "known_error": "In our tests on 17 crystals with gaps over 1.5 eV in r²SCAN, a main entry was typically 15% from the one measured with infrared light and at worst 3 times it, in NaNO₂, and small entries were far rougher."}, "notes": ["The response has local fields but no excitons, and keeps r²SCAN's own gap, which is about 4.1 eV on its k-mesh, though a mesh can miss the band edges.", "d is half of χ⁽²⁾, in Voigt's notation with x, y and z along a, b and c. Symmetry, and Kleinman's at low frequency, gives the entries that aren't listed, and all change sign in the inverted crystal.", "A powder's d is Kurtz and Perry's root mean square over orientations, which ignores phase matching. The largest d is a size, without its sign.", "Miller's ratio is the powder's d over the cube of the mean linear susceptibility.", "A direction in square brackets is a lattice vector's.", "The remaining notes are on the crystal's structure and ground state.", "The gap in r²SCAN is typically 20 to 30% too narrow, by our tests."], "values": {"powder_d_pm_per_V": 1.06, "largest_d_with_pump_and_harmonic_polarised_alike_pm_per_V": 1.62, "light_polarised_for_that_d": "along [201]", "d_pm_per_V": {"d31": 1.32, "d32": -1.1, "d33": 0.47}, "refractive_indices_for_light_polarised": {"along a": 1.69, "along b": 1.642, "along c": 1.679}, "miller_ratio_pm_per_V": 0.184}, "structure": {"cell": {"a": 5.485, "b": 10.058, "c": 8.894}, "sites": [["Cs", "2a", 0, 0, 0], ["Cs", "2b", 0, 0.5, 0.1463], ["Al", "4d", 0, 0.162, 0.406], ["As", "4d", 0, 0.2984, 0.7269], ["O", "2a", 0, 0, 0.3429], ["O", "4d", 0, 0.1608, 0.6049], ["O", "8e", 0.2433, 0.2464, 0.8437]], "relaxed_in": "r²SCAN", "starting_structure": "a calculated one from the Materials Project"}, "ground_state": {"method": "r²SCAN", "program": "dft", "energy_above_hull_meV_per_atom": 0, "magnetic_order": "none"}, "run_times": {"this_property": ["r²SCAN DFPT Raman tensors and χ⁽²⁾ with their ground state (13 atoms, 3×3×3 k-mesh, 4×4×4 k-mesh for the density and further k-points of its own for the field's response): 28 s on 16 vCPUs (AMD EPYC)."]}}